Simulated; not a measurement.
{"formula": "NiV2S4", "space_group": "C2/m", "property": "magnetic ordering temperature, exchange couplings and magnons", "method": {"name": "r²SCAN linear response, with a classical Monte Carlo", "program": "The DFT code and UppASD 6.0.2"}, "notes": ["The spins are turned slightly, with all the electrons free to relax, and the energy is mapped on E = −Σ J e·e over pairs of unit vectors, so a positive J favours parallel spins.", "The model leaves out anisotropy, which can hold a collinear order against a small gain.", "The Curie–Weiss temperature is much rougher than an ordering temperature, and can have the wrong sign where couplings compete.", "A coupling's neighbours are the number of such pairs that an atom of its first site has, on average.", "The remaining notes are on the crystal's structure and ground state.", "Without a U, r²SCAN can turn an insulating sulfide or selenide with moments into a metal, as r²SCAN did GaV₄S₈ in our tests, though most such metals had no gap in HSE06 either.", "r²SCAN can give a metal moments that are too large, or that the real one lacks, and can choose the wrong order."], "caution": "Some of these results are doubtful; see the notes after them.", "values": {"curie_temperature_K": null, "mean_field_temperature_K": 512, "curie_weiss_temperature_K": 80, "model_keeps_the_order": false, "magnon_bandwidth_meV": null, "mean_spins_with_what_they_induce_μB": {"Ni": 1.55, "V": 1.78}, "chief_couplings": [{"pair": "Ni–V", "distance_Å": 2.95, "neighbours": 2, "spins": "opposed", "J_meV": -3.3}, {"pair": "Ni–V", "distance_Å": 4.25, "neighbours": 4, "spins": "opposed", "J_meV": -14.4}, {"pair": "Ni–V", "distance_Å": 4.37, "neighbours": 4, "spins": "opposed", "J_meV": -6.5}, {"pair": "V–V", "distance_Å": 3.06, "neighbours": 2, "spins": "parallel", "J_meV": 57.7}, {"pair": "V–V", "distance_Å": 3.44, "neighbours": 2, "spins": "parallel", "J_meV": -11.8}, {"pair": "V–V", "distance_Å": 3.77, "neighbours": 2, "spins": "parallel", "J_meV": 6.5}, {"pair": "Ni–Ni", "distance_Å": 3.44, "neighbours": 2, "spins": "parallel", "J_meV": 2.4}, {"pair": "Ni–Ni", "distance_Å": 8.06, "neighbours": 4, "spins": "parallel", "J_meV": -5.0}]}, "structure": {"cell": {"a": 12.391, "b": 3.44, "c": 5.863, "beta": 115.77}, "sites": [["Ni", "2a", 0, 0, 0], ["V", "4i", 0.2623, 0, 0.2965], ["S", "4i", 0.1158, 0, 0.4475], ["S", "4i", 0.3655, 0, 0.0216]], "relaxed_in": "r²SCAN", "starting_structure": "a calculated one from the Materials Project"}, "ground_state": {"method": "r²SCAN", "program": "dft", "energy_above_hull_meV_per_atom": 10, "magnetic_order": "ferrimagnetic"}, "notes_on_the_results": {"notes": ["In this calculation it is a metal.", "All of one atom's couplings add up to: Ni +61.2, V +151 meV. In such a sum each counts as positive where it favours this order. The model fades them out between 12 and 24 Å, and each sum is of the faded ones, though the chief couplings are given whole. In the model, parallel spins lie 55 meV per spin above this order, with the structure held.", "Cooled in UppASD, the model ends in a spiral or canted state, 0.28 meV per spin below this order. That gain is 0.5% of the cooled state's energy. In that state the V–V pairs at 3.06 Å that are parallel in this order have a mean cosine of +0.94, and the Ni–Ni pairs at 8.06 Å that are parallel in this order have a mean cosine of +0.48.", "In a classical Monte Carlo (UppASD) the cooled state orders at 265 K, against 512 K in mean field. Since that state isn't the collinear order that was calculated, only the mean-field figure, which is nearly the same for both, is given as a value. In a ferrimagnet the Curie–Weiss temperature describes only the susceptibility far above the transition, and says little about the transition itself.", "The response is on a k-mesh of 972 points, with a smearing of 0.1 eV.", "A metal's distant couplings converge slowly. In our test on 142 metals of up to 16 atoms, by the force theorem, a k-mesh 1.5 times as fine, with the couplings faded out by 36 Å, changed the mean-field temperature by a median 1%. It changed those stiffnesses and magnon speeds that we would give as values by a median 3%, and one in ten by over 14%, and it reversed the order's stability against small turns in 9 of the metals."]}, "run_times": {"this_property": ["r²SCAN single point (7 atoms, 135 k-points, spin-polarised, light settings): 9 s on 4 vCPUs (AMD EPYC).", "r²SCAN single point with exchange couplings (7 atoms, 972 k-points, spin-polarised): 12 min on 8 vCPUs (Intel Xeon).", "UppASD, classical Heisenberg Monte Carlo temperature scan with the model's ground state (3 spins and 2,304 couplings per cell, supercells of some thousands of spins): 7.1 min on 4 vCPUs (AMD EPYC).", "Together these used 2.1 vCPU-hours."]}}